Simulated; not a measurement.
{"formula": "TbPdAl", "space_group": "Pnma", "property": "Bader charges", "method": {"name": "r²SCAN, with Bader's analysis of the density", "program": "our DFT code", "known_error": "In our tests on ten compounds of lanthanides with 4f in the core, our DFT code's charge on the lanthanide was 0.03 to 0.08 e higher than VASP's, and no other element's differed by more."}, "notes": ["A Bader charge is not an oxidation state: in a salt it's usually smaller, and in an alloy it also counts how the atoms share the space.", "Our own script averages the atoms' charges, and gives any maximum of the density on a bond between two like atoms of a non-metal or metalloid to those atoms.", "Electrons between the atoms, as in an electride, count as an atom's unless the density has a maximum there.", "The remaining notes are on the crystal's structure and ground state.", "Tb is calculated as trivalent, with its 4f electrons held in the core, so their moment and levels are left out. Its PAW file is pslibrary's, regenerated with an added f projector that was set by agreement with VASP."], "structure": {"cell": {"a": 6.909, "b": 4.446, "c": 7.742}, "sites": [["Tb", "4c", 0.0356, 0.25, 0.179], ["Pd", "4c", 0.2725, 0.25, 0.8811], ["Al", "4c", 0.1414, 0.25, 0.5622]], "relaxed_in": "r²SCAN", "starting_structure": "a calculated one from the Materials Project"}, "values": {"mean_charges_e": {"Tb": 1.49, "Pd": -2.41, "Al": 0.92}, "mean_basin_volumes_Å3": {"Tb": 17.5, "Pd": 29.1, "Al": 12.8}}, "ground_state": {"method": "r²SCAN", "program": "our DFT code", "energy_above_hull_meV_per_atom": 0, "magnetic_order_without_4f_moments": "none"}, "run_times": {"this_property": ["Our DFT code, r²SCAN single point with Bader charges (12 atoms, 400 k-points): 17 s on 16 vCPUs (AMD EPYC)."]}}